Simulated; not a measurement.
{"formula": "MgTe", "space_group": "F-43m", "property": "phonon spectrum", "method": {"name": "harmonic phonons by finite displacements in r²SCAN+rVV10", "program": "The DFT code for the forces and phonopy 4.13 for the interpolation, with our own scripts for the force constants and sums", "known_error": "In our tests of r²SCAN on insulators without moments, the highest optical frequency at Γ, without any longitudinal shift, was typically 1.3% from the measured one (91 crystals) and the entropy at 298 K 1.2% (62), with nine in ten within about 6 and 4%, but one soft polar mode was 30% too low."}, "notes": ["The force constants are from frozen waves at 16 distinct wavevectors, on a superlattice that is at least 27 Å across.", "The LO–TO splitting is from Born charges and ε∞ found by perturbation theory with r²SCAN.", "The optical frequencies at Γ are without the shift of the longitudinal modes.", "The sums over the modes are given whether or not the crystal survives to each temperature, and leave out anharmonicity and thermal expansion.", "An instability between the calculated wavevectors could be missed, as could a weak one to a uniform strain.", "The Debye temperature is that of a Debye spectrum with the same mean frequency, and can lie far from the usual one, which rests on the sound waves.", "The dispersion's lines are in the reciprocal axes of the conventional cell, and run from Γ up to the wave that doubles the primitive cell. A point with * is interpolated, which is least sure for the lowest branches, and can make a real mode imaginary. At ζ = 0 the longitudinal modes have their shift for that direction.", "The values leave out spin–orbit coupling.", "The remaining notes are on the crystal's structure and ground state.", "The gap in r²SCAN+rVV10 is typically 20 to 30% too narrow, by our tests.", "With spin–orbit coupling a gap in r²SCAN+rVV10 is usually too narrow, so it needn't be nearer the real one than the gap without."], "structure": {"cell": {"a": 6.441}, "sites": [["Mg", "4a", 0, 0, 0], ["Te", "4c", 0.25, 0.25, 0.25]], "relaxed_in": "r²SCAN+rVV10", "starting_structure": "a calculated one from the Open Quantum Materials Database"}, "values": {"has_imaginary_modes": false, "highest_frequency_cm-1": 292, "optical_frequencies_at_gamma_cm-1": [242, 242, 242], "highest_longitudinal_frequency_at_gamma_cm-1": 292, "frequencies_at_zone_boundary_cm-1": {"L": [40, 40, 120, 239, 239, 274], "X": [56, 56, 123, 232, 232, 287]}, "dispersion_cm-1": {"(ζ, 0, 0)": {"ζ = 0": [0, 0, 0, 242, 242, 292], "ζ = 1/4*": [26, 26, 46, 240, 240, 290], "ζ = 1/2*": [46, 46, 85, 235, 235, 289], "ζ = 3/4*": [54, 54, 113, 233, 233, 287], "ζ = 1": [56, 56, 123, 232, 232, 287]}, "(ζ, ζ, 0)": {"ζ = 0": [0, 0, 0, 242, 242, 292], "ζ = 1/4*": [25, 40, 66, 240, 241, 285], "ζ = 1/2*": [45, 71, 104, 237, 239, 268], "ζ = 3/4*": [55, 78, 117, 233, 237, 269], "ζ = 1": [56, 56, 123, 232, 232, 287]}, "(ζ, ζ, ζ)": {"ζ = 0": [0, 0, 0, 242, 242, 292], "ζ = 1/8*": [18, 18, 46, 241, 241, 289], "ζ = 1/4*": [32, 32, 83, 240, 240, 283], "ζ = 3/8*": [38, 38, 111, 239, 239, 277], "ζ = 1/2": [40, 40, 120, 239, 239, 274]}}, "density_of_states": {"bin_width_cm-1": 20, "percent_of_modes": [0, 4, 18, 12, 3, 12, 0, 0, 0, 0, 0, 29, 4, 12, 4]}, "mean_frequency_cm-1": 160, "mean_frequency_by_element_cm-1": {"Mg": 227, "Te": 93}, "debye_temperature_of_the_mean_frequency_K": 307, "widest_gap_cm-1": 109, "branch_groups": [{"branches": 3, "range_cm-1": [0, 123], "kinetic_energy_percent": {"Te": 88, "Mg": 12}}, {"branches": 2, "range_cm-1": [232, 242], "kinetic_energy_percent": {"Mg": 84, "Te": 16}}, {"branches": 1, "range_cm-1": [260, 292], "kinetic_energy_percent": {"Mg": 95}}], "zero_point_energy_meV_per_atom": 29.8, "vibrational_free_energy_meV_per_atom": {"50 K": 29, "100 K": 23, "200 K": -1, "298 K": -35, "600 K": -182, "1000 K": -437}, "vibrational_entropy_J_per_K_mol_atoms": {"50 K": 6.8, "100 K": 15.4, "200 K": 28.8, "298 K": 37.8, "600 K": 54.6, "1000 K": 67.3}, "isochoric_heat_capacity_J_per_K_mol_atoms": {"50 K": 9.3, "100 K": 16.0, "200 K": 21.8, "298 K": 23.4, "600 K": 24.5, "1000 K": 24.8}, "isochoric_specific_heat_at_298_K_J_per_g_K": 0.308, "mean_on_site_force_constant_N_per_m": {"Mg": 80, "Te": 94}, "rms_displacement_along_one_axis_at_298_K_Å": {"Mg": 0.142, "Te": 0.131}, "rms_displacement_along_one_axis_at_0_K_Å": {"Mg": 0.064, "Te": 0.044}}, "measured": ["Measured on MgTe (phase not stated): standard entropy 74.48 J/(mol K) (298.15 K).", "Measured on MgTe (phase not stated): standard entropy 74.5 J/(mol K), or 37.2 J/(K·mol of atoms) (298 K).", "Measured on MgTe (phase not stated): zone-centre LO phonon 292 cm⁻¹ (300 K, Raman spectroscopy).", "Measured on MgTe (phase not stated): zone-centre TO phonon 235 cm⁻¹ (300 K, Raman spectroscopy)."], "ground_state": {"method": "r²SCAN+rVV10", "program": "dft", "energy_above_hull_meV_per_atom": 0, "magnetic_order": "none"}, "notes_on_the_results": {"notes": ["The zone's boundary is listed only where a wave doubles the cell. The softest mode there has 84% of its kinetic energy on Te and 16% on Mg, and moves the atoms mostly across the wavevector."]}, "run_times": {"this_property": ["r²SCAN+rVV10 single point, 46 runs: from 5 s (2 atoms, 6×6×6 k-mesh) to 26 s (12 atoms, 36 k-points) on 4 vCPUs (AMD EPYC), summing to 14 min.", "r²SCAN DFPT permittivity and Born charges with their ground state (2 atoms, 5×5×5 k-mesh, further k-points of its own for the field's response): 4 s on 4 vCPUs (Intel Xeon 6975P-C).", "phonopy, phonon spectrum and thermal properties from given force constants (2 atoms): 2 s on 4 vCPUs (AMD EPYC).", "phonopy, phonon density of states from given force constants (2 atoms): 2 s on 4 vCPUs (AMD EPYC).", "phonopy, phonon dispersion from given force constants (2 atoms): 2 s on 4 vCPUs (AMD EPYC).", "Together these used 58 vCPU-minutes."]}}